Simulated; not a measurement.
{"formula": "Sc2Mg5Al", "space_group": "Amm2", "property": "relaxed structure and formation energy", "method": {"name": "r²SCAN", "program": "dft", "known_error": "On alloys and other crystals with few anions or none in our tests, it missed measured formation enthalpies by 0.05 eV per atom and volumes by 1.5% on average. Its competing phases and elements may have used any of our builds. Put on one zero, their energies agreed within 0.13 meV per atom in nine of ten, but about one magnetic run in fifty ended in another state."}, "notes": ["A learned potential took the relaxation's first steps, and DFT finished it. No distortion of lower symmetry was looked for, except any that an order of spins or orbitals brings, so the crystal may be unstable against one.", "The hull is built from a list of measured and predicted phases of these elements, in the same method. Most of those were relaxed by a learned potential and then loosely by DFT, which in a few left the potential's cell as it was.", "In our tests the cohesive energies of 22 transition metals missed by 0.4 eV per atom on average, and a compound carries its elements' errors in proportion.", "The states at the Fermi level are averaged over about 0.1 eV.", "A label such as Sc1 counts that element's sites, in the structure's order.", "The formation energy is relative to hcp Sc (ferromagnetic in r²SCAN, unlike the real metal; the moments lower that metal by about 40 meV per Sc atom), hcp Mg and fcc Al.", "Our list of phases has no other structure of this formula, so none was compared."], "values": {"formation_energy_eV_per_atom": -0.101, "energy_above_hull_meV_per_atom": 49, "cohesive_energy_eV_per_atom": 2.63, "band_gap_eV": 0.0, "states_at_fermi_level_per_eV_per_atom": 0.58, "unenhanced_sommerfeld_coefficient_mJ_per_K2_per_mol_of_atoms": 1.36, "density_g_per_cm3": 2.3, "volume_Å3_per_atom": 21.56, "magnetic_order": "none", "dimensions_of_bonding": 3, "is_polar": true, "nearest_neighbours_Å": {"Sc–Al": 3.0, "Mg–Mg": 3.06, "Sc–Mg": 3.06}, "neighbours": {"Sc1": "2 Al at 3.00 Å and 10 Mg at 3.10 to 3.27 Å [anticuboctahedron]", "Sc2": "10 Mg at 3.06 to 3.22 Å and 2 Al at 3.10 Å [anticuboctahedron]", "Mg1": "4 Sc (2 at 3.06 and 2 at 3.10 Å) and 8 Mg (4 at 3.09, 2 at 3.16 and 2 at 3.23 Å) [anticuboctahedron]", "Mg2": "6 Mg at 3.06 to 3.23 Å, 2 Al at 3.11 Å and 4 Sc (3 at 3.12 and 1 at 3.27 Å) [anticuboctahedron]", "Mg3": "6 Mg (2 at 3.06, 2 at 3.09 and 2 at 3.10 Å), 4 Sc (2 at 3.13, 1 at 3.17 and 1 at 3.22 Å) and 2 Al at 3.18 and 3.21 Å [anticuboctahedron]", "Al": "4 Sc (2 at 3.00 and 2 at 3.10 Å) and 8 Mg (4 at 3.11, 2 at 3.18 and 2 at 3.21 Å) [anticuboctahedron]"}, "lowest_mixture_of_other_formulas": [{"formula": "Sc2MgAl", "space_group": "Fm-3m", "share_of_atoms": 0.5, "formation_energy_eV_per_atom": -0.3, "structure_is_from": "the Materials Project"}, {"formula": "Mg", "share_of_atoms": 0.5}], "energy_above_that_mixture_meV_per_atom": 49}, "structure": {"cell": {"a": 4.98, "b": 6.197, "c": 11.179}, "sites": [["Sc", "2a", 0, 0, 0], ["Sc", "2b", 0.5, 0, 0.3512], ["Mg", "2a", 0, 0, 0.5107], ["Mg", "4d", 0, 0.2497, 0.7572], ["Mg", "4e", 0.5, 0.2499, 0.5986], ["Al", "2b", 0.5, 0, 0.8505]], "relaxed_in": "r²SCAN", "before_relaxation": {"source": "a calculated one from the Open Quantum Materials Database", "space_group": "Amm2", "cell": {"a": 4.982, "b": 6.209, "c": 11.178}, "sites": [["Sc", "2a", 0, 0, 0], ["Sc", "2b", 0.5, 0, 0.3486], ["Mg", "2a", 0, 0, 0.5086], ["Mg", "4d", 0, 0.2495, 0.7565], ["Mg", "4e", 0.5, 0.2495, 0.5966], ["Al", "2b", 0.5, 0, 0.8507]]}}, "notes_on_the_results": {"notes": ["No lower state came from starting with parallel or opposed spins."]}, "run_times": {"relaxation_and_ground_state": ["The learned potential PET-MAD, first guess at the structure, which DFT may not use (8 atoms): 15 s on 4 vCPUs (AMD EPYC).", "r²SCAN single point, 8 runs (8 atoms): from 9 s (192 k-points, light settings) to 17 s (504 k-points) on 4 vCPUs (AMD EPYC), summing to 1.8 min.", "r²SCAN single point, 4 runs (16 atoms, spin-polarised, light settings): from 10 s (96 k-points) to 14 s (126 k-points) on 16 vCPUs (AMD EPYC), summing to 45 s.", "r²SCAN relaxation (8 atoms, 252 k-points, 5 steps): 12 s on 16 vCPUs (AMD EPYC).", "r²SCAN single point with band energies (8 atoms, 280 k-points, bands at 220 k-points): 11 s on 16 vCPUs (AMD EPYC).", "Together these used 26 vCPU-minutes."]}}